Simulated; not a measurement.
{"formula": "K3AlP2", "space_group": "P-1", "property": "point defect", "of": {"defect": "Al on P's site", "site": ["P", "2i", 0.4954, 0.828, 0.318]}, "method": {"name": "DD-RSH-CAM supercell at one k-point, with the atoms held where r²SCAN+rVV10 left them after a search in PBEsol, and corrected for its size", "program": "VASP 6.6.1, with our DFT code for the band gap and the permittivities, and pydefect 0.10.1 for the correction"}, "notes": ["Each charge's spin was chosen at a k-point that splits degenerate levels, and in PBEsol unless another came close there, so a higher one may be the true one. Only the nearest neighbours are listed, so longer bonds may be left out."], "caution": "Some of these results are doubtful; see the notes after them.", "values": {"host_band_gap_eV": 1.91, "stable_charges": [1, 0, -1], "transition_levels": [{"charges": "+1/0", "above_valence_band_eV": 0.42, "below_conduction_band_eV": 1.49}, {"charges": "0/-1", "above_valence_band_eV": 1.16, "below_conduction_band_eV": 0.75}]}, "structure": {"cell": {"a": 8.789, "b": 11.744, "c": 15.141, "alpha": 72.58, "beta": 73.25, "gamma": 71.86}, "sites": [["K", "2i", 0.0134, 0.3792, 0.0851], ["K", "2i", 0.0092, 0.425, 0.6597], ["K", "2i", 0.0367, 0.0813, 0.2432], ["K", "2i", 0.1552, 0.0842, 0.807], ["K", "2i", 0.1785, 0.9197, 0.4719], ["K", "2i", 0.2809, 0.2485, 0.8818], ["K", "2i", 0.31, 0.7624, 0.1821], ["K", "2i", 0.3222, 0.398, 0.194], ["K", "2i", 0.326, 0.6217, 0.482], ["K", "2i", 0.3371, 0.573, 0.7448], ["K", "2i", 0.4642, 0.9004, 0.6504], ["K", "2i", 0.4796, 0.1075, 0.0874], ["Al", "2i", 0.0927, 0.8574, 0.9912], ["Al", "2i", 0.1399, 0.2669, 0.4462], ["Al", "2i", 0.3434, 0.6114, 0.9904], ["Al", "2i", 0.3491, 0.2213, 0.5748], ["P", "2i", 0.0126, 0.7072, 0.6568], ["P", "2i", 0.0911, 0.6615, 0.1056], ["P", "2i", 0.1363, 0.1286, 0.5918], ["P", "2i", 0.1722, 0.0128, 0.0377], ["P", "2i", 0.2805, 0.7803, 0.8576], ["P", "2i", 0.3422, 0.3688, 0.4307], ["P", "2i", 0.406, 0.4092, 0.9604], ["P", "2i", 0.4954, 0.828, 0.318]], "relaxed_in": "r²SCAN+rVV10", "starting_structure": "a measured one from the Crystallography Open Database"}, "ground_state": {"method": "r²SCAN+rVV10", "program": "our DFT code", "energy_above_hull_meV_per_atom": 0, "magnetic_order": "none"}, "notes_on_the_results": {"notes": ["Charges from +2 to −2 were calculated, in a supercell of 96 atoms whose images lie 12.3 Å apart. There, at one mean-value k-point, away from Γ, VASP relaxed 18 defect structures with PBEsol, and then, with r²SCAN+rVV10, the best at each charge that the defect held. A relaxation stops, often at its first step in the second functional, once it is predicted to gain under 4 meV more in the first or 8 meV in the second, and that gain is counted. One that runs out of steps may have up to 50 meV left. The size correction (after Kumagai and Oba) uses a static permittivity of 8.7 to 13.0 by axis. Of three sites it is on the one that is lowest at a charge of −2, by 1.33 and 1.33 eV in PBEsol. Its other charges were started only there, and on another site its levels may differ. Of the eight sites that P has, only three were calculated.", "VASP then ran DD-RSH-CAM on five of the defect's structures and on the perfect cell, with the atoms held. Those are the states that were stable in r²SCAN or might become so, and the hybrid hasn't tested any other charge. The valence-band top is the perfect cell's highest level, moved by r²SCAN's step from its k-point to the true top, and the gap of 1.9 eV is DD-RSH-CAM's by our DFT code. DD-RSH-CAM's share of exact exchange falls from 100% at short range to 20% at long range, which is the inverse of the crystal's electronic permittivity, and is half way between at 0.4 Å.", "As the Fermi level rises through the gap, the defect's charge goes from +1 to 0, then −1. (+1/0) lies 0.42 eV above the valence-band top and 1.49 eV below the conduction-band bottom. (0/−1) lies 1.16 eV above the valence-band top and 0.75 eV below the conduction-band bottom.", "Counting from the valence-band top, the study from r²SCAN+rVV10's energies, in HSE06's gap of 1.4 eV, has (+1/0) at 0.09 eV; (0/−1) at 0.81 eV. That puts (+1/0) 1.32 eV and (0/−1) 0.60 eV below HSE06's conduction-band bottom.", "At a charge of −1, with one unpaired electron and 60% of the atoms' spin on one Al and two K, it has 1 Al at 2.52 Å and 6 K at 3.35 to 3.57 Å, where P had 1 Al at 2.25 Å and 6 K at 3.20 to 3.50 Å. At a charge of 0, with two unpaired electrons and 32% of the atoms' spin on one Al, it has 1 Al at 2.58 Å and 6 K at 3.34 to 3.64 Å, where P had 1 Al at 2.25 Å and 6 K at 3.20 to 3.50 Å. At a charge of +1, with one unpaired electron and 59% of the atoms' spin on one Al, one K and one P, it has 1 Al at 2.46 Å, 1 P at 2.61 Å and 2 K at 3.33 to 3.44 Å, where P had 1 Al at 2.25 Å and 2 K at 3.20 to 3.40 Å, and lies 0.5 Å off the site, and one Al atom has moved 1.3 Å off its site.", "In the study in r²SCAN, the last hole at a charge of +1 is bound hardly more deeply, if at all, than one that traps itself in the perfect crystal, which gains perhaps 0.18 eV with its self-interaction avoided. So it may belong or pass to the host, and that charge may not be stable.", "The remaining notes are on the crystal's structure and ground state.", "An estimate puts this formula's other structure higher. It rests on a stored DFT result in our DFT code's r²SCAN, shifted by a fit to the scale of our DFT code's r²SCAN+rVV10. Only the shift depends on a structure that a learned potential relaxed.", "At its size, the gap in r²SCAN+rVV10 is typically 20 to 40% too narrow, by our tests, and can be under half the real one."], "on_the_method": {"known_error": "This sort of defect wasn't checked systematically, but donors' levels deeper than 0.1 eV were 0.4 eV from measured ones on average, and anion vacancies' 0.2 eV."}}, "run_times": {"this_property": ["Our DFT code, r²SCAN DFPT permittivity and Born charges with their ground state (48 atoms, 18 k-points, further k-points of its own for the field's response): 7.0 min on 16 vCPUs (Intel Xeon).", "Our DFT code, RPA@r²SCAN dielectric matrix at one q-point with its ground state (48 atoms, 1 k-point, 5,773 empty bands, 100 eV screening cutoff): 19 min on 16 vCPUs (Intel Xeon).", "Our DFT code, DD-RSH-CAM single point (48 atoms, 4 k-points): 2.9 min on 32 vCPUs (AMD EPYC).", "Our DFT code, r²SCAN single point, 2 runs (48 atoms): 13 s (8 k-points) and 27 s (32 k-points) on 16 vCPUs (AMD EPYC).", "Our DFT code, r²SCAN single point with band energies, 3 runs (48 atoms): from 16 s (8 k-points, bands at 7 k-points) to 35 s (8 k-points, bands at 40 k-points) on 16 vCPUs, summing to 72 s.", "Our DFT code, HSE06 single point (48 atoms, 4 k-points): 3.8 min on 32 vCPUs (Intel Xeon).", "Our DFT code, r²SCAN DFPT Γ-point phonons, permittivity and Born charges with their ground state (48 atoms, 18 k-points, further k-points of its own for the field's response): 13 min on 16 vCPUs (Intel Xeon).", "pydefect, finite-size charge corrections, 22 runs: 2 to 3 s each on 4 vCPUs, summing to 48 s.", "Its runs, timed or not, include those on the perfect crystal, and the semilocal search for the defect's structures."]}}